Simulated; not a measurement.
{"material": "amorphous SiO₂/largely crystalline HfO₂ with an oxide layer of 75% Tl and 25% Sc", "family": "dipole layers between amorphous silica and largely crystalline hafnia", "design": {"dopant": "Sc", "codopant": "Tl", "share": 75}, "added_cations_1e14_per_cm2": {"Sc": 1.81, "Tl": 5.44}, "method": "Learned potentials made this structure. NEP89 quenched the two films, and PET-MAD relaxed them, and then, with every mass set to 25 u, melted the middle of the stack at 5000 K, held it at 3200 K for 4.5 ps, cooled it to 1400 K in 9 ps and then to 100 K, and relaxed it. r²SCAN at 500 eV (PAW, Γ point, dipole correction) then relaxed it for up to 12 steps, towards 0.12 eV/Å. Atoms tagged 0 stayed where the potentials put them, and those tagged 2 moved as one body. The undoped stacks' and crystalline oxides' values were calculated beforehand in the DFT code, with the same PAW files. A threshold shift is the vacuum step of a blank, which is the same stack with a layer of HfO₂, less this stack's.", "check_against_measurements": "This method missed its check: for six elements, differences between mean shifts were 0.32 V off, where 0.25 was allowed and predicting no change gives 0.44. That supports a large change's direction, and not its size. The other quantities are unchecked. Measured with Sc alone, in other stacks: −0.05 V for a whole film of its oxide, with fixed charge taken out (Adachi et al., ECS Transactions 11(4), 157, 2007). No measured shift was compared for Tl.", "limits": "There is no silicon channel, gate metal or fixed charge, and the layer was put at the interface by hand. The potentials have no explicit long-range electrostatics. PET-MAD's energies favour large dipoles more than r²SCAN's do, so it probably exaggerates differences between layers. The slab's free faces can set its gap. The melt's height is fixed by an assumed volume for each oxide, which the added thickness mostly repeats.", "note": "This is one small glass. Its step scatters from glass to glass by 0.6 to 1.2 V, depending on the layer, so only the mean of many is a prediction. A state's shares are as the DFT code divides it among the atoms, and another division would give other shares.", "zero_of_the_shifts": "The blank only adds HfO₂ to HfO₂, which should shift nothing, yet its vacuum step lies 0.26 ± 0.05 V from that of the stack with no layer, for an unknown cause. So the zero of these shifts is unsure by about that much, and those from the blank were mostly more negative than the measured ones.", "threshold_shift_of_all_cells_V": {"mean": -1.043, "standard_error": 0.072, "cells": 125, "mean_from_the_stack_with_no_layer": -0.776}, "r2SCAN": {"vacuum_step_hafnia_less_silica_eV": -0.782, "slab_gap_eV": 3.471, "highest_filled_state_shares": {"O": 0.49, "Si": 0.0, "Hf": 0.04, "Tl": 0.47, "Sc": 0.01}, "lowest_empty_state_shares": {"O": 0.33, "Si": 0.02, "Hf": 0.08, "Tl": 0.56, "Sc": 0.01}, "threshold_shift_V": -0.613, "largest_force_left_eV_per_angstrom": 0.214, "dopants": {"Sc": {"effective_coordination_number": 4.09, "oxygen_bond_angstrom": 2.024, "share_of_its_oxygens_on_Si": 0.5, "share_of_its_oxygens_on_Hf": 0.5}, "Tl": {"effective_coordination_number": 3.44, "oxygen_bond_angstrom": 2.611, "share_of_its_oxygens_on_Si": 0.65, "share_of_its_oxygens_on_Hf": 0.52}}, "Si_O_Si_bridges": 42, "oxygens_on_one_Si": 12, "O_O_bonds": 0}, "structure_from_the_learned_potentials": {"cell_angstrom": [10.5, 10.5, 29.0], "elements": "O O Si O Si O O O O O Si Si O O O O O O O Si O O Si O O O O O Si O O O O Si O Si O Si O O Si O O O Si O O O Si O Si Si Si Si Si O O O O O O O O O Si Si Si Si O Si O Si O O O Hf O O O O O O O Hf Hf O O O O O Hf Hf O O O O O O Hf Hf O O Hf O Hf O O Hf Hf O Hf Hf O O Hf O Hf O O Hf O O O O O O Hf O Hf O O Hf O O O Hf O Hf Hf O O Hf Hf O Tl O O Sc Tl Sc O O O O Tl Tl Tl Tl", "tags": "11101100100001111100010011001010101110101001101101000000001100000111111121221212111222211121221111211111122112211222122221212222112211121122211211111111111111", "positions_angstrom": [[1.236, 3.471, 11.711], [10.138, 4.675, 9.461], [2.31, 0.284, 9.459], [2.556, 7.418, 8.705], [0.549, 2.049, 11.288], [6.282, 2.146, 13.364], [2.048, 0.667, 7.878], [3.734, 3.728, 5.945], [1.37, 9.546, 9.898], [0.396, 8.59, 7.661], [4.088, 7.032, 8.355], [5.14, 9.681, 6.826], [4.251, 5.845, 7.268], [0.091, 1.226, 12.595], [0.473, 8.219, 16.856], [0.353, 5.868, 11.813], [0.119, 7.356, 9.829], [1.591, 4.79, 13.889], [7.866, 5.01, 7.556], [4.957, 4.532, 6.629], [5.914, 10.472, 8.028], [8.28, 10.46, 9.287], [1.022, 4.642, 8.519], [4.654, 8.32, 7.565], [7.236, 1.633, 10.918], [6.187, 8.975, 10.125], [7.579, 8.41, 7.856], [7.849, 2.363, 8.295], [7.909, 5.911, 14.068], [9.134, 9.117, 5.784], [9.328, 5.683, 14.798], [1.551, 3.405, 7.607], [7.043, 4.302, 9.983], [1.189, 8.236, 9.009], [7.935, 4.91, 12.664], [10.014, 5.981, 10.411], [4.203, 8.169, 11.617], [7.139, 3.821, 8.375], [3.126, 5.709, 11.926], [9.204, 5.132, 5.413], [1.633, 4.961, 12.296], [6.347, 9.361, 5.751], [3.873, 10.435, 6.153], [2.201, 4.929, 9.528], [4.858, 9.516, 10.902], [7.524, 7.031, 5.67], [5.831, 5.951, 11.782], [1.834, 1.473, 10.424], [2.306, 0.413, 6.295], [3.811, 10.276, 9.889], [7.704, 5.474, 6.007], [7.001, 9.549, 8.851], [0.225, 5.644, 5.8], [2.143, 3.384, 6.065], [7.676, 8.526, 6.231], [5.615, 3.677, 7.846], [6.231, 4.824, 5.601], [2.024, 1.841, 5.561], [4.712, 6.484, 9.709], [9.782, 2.012, 10.226], [0.423, 7.21, 5.344], [0.58, 5.734, 7.394], [1.295, 9.807, 5.629], [1.266, 4.502, 5.236], [0.193, 8.676, 6.069], [4.397, 6.546, 11.302], [7.264, 5.34, 11.243], [8.317, 1.541, 9.697], [8.441, 6.36, 10.677], [6.678, 1.002, 12.333], [9.064, 2.765, 14.607], [0.291, 9.806, 16.83], [9.212, 6.909, 21.93], [1.554, 0.089, 17.642], [7.462, 9.662, 23.703], [5.714, 8.373, 23.323], [3.938, 0.397, 20.17], [2.216, 4.389, 21.74], [8.918, 7.831, 18.967], [3.966, 1.979, 23.762], [0.406, 5.708, 20.132], [0.927, 3.069, 16.39], [7.951, 0.215, 15.624], [9.218, 3.13, 23.328], [0.463, 0.545, 22.229], [5.72, 4.381, 21.743], [0.468, 1.979, 23.756], [5.956, 0.128, 17.846], [0.475, 0.475, 20.066], [7.177, 2.879, 19.294], [9.212, 8.374, 23.322], [9.401, 9.601, 19.676], [3.959, 9.663, 23.697], [7.463, 7.221, 23.75], [2.65, 2.92, 18.513], [0.789, 8.436, 19.585], [5.909, 5.316, 17.923], [3.989, 5.204, 20.07], [7.464, 5.79, 22.223], [9.349, 0.872, 14.218], [7.595, 0.094, 19.896], [1.874, 5.74, 17.981], [5.527, 9.651, 19.51], [0.445, 3.248, 19.718], [2.261, 9.825, 19.583], [3.961, 7.223, 23.749], [3.964, 4.418, 23.695], [2.12, 4.528, 19.584], [0.825, 2.073, 18.096], [0.459, 9.664, 23.694], [3.962, 5.792, 22.223], [7.034, 8.99, 15.008], [9.182, 5.423, 18.035], [7.468, 1.977, 23.764], [3.964, 0.545, 22.235], [0.465, 4.42, 23.691], [0.225, 6.855, 18.405], [5.718, 9.632, 21.745], [2.214, 6.912, 21.925], [5.718, 3.127, 23.33], [2.216, 1.659, 21.941], [9.297, 2.503, 18.03], [5.713, 6.906, 21.933], [7.254, 7.806, 16.502], [2.211, 9.635, 21.739], [9.216, 4.384, 21.74], [2.217, 3.131, 23.326], [5.717, 1.656, 21.948], [7.592, 1.332, 17.744], [5.156, 9.292, 14.904], [9.214, 1.66, 21.944], [7.465, 0.542, 22.236], [7.459, 5.432, 20.08], [6.72, 5.202, 14.895], [7.707, 7.506, 13.71], [2.213, 8.375, 23.319], [6.215, 7.862, 19.221], [5.828, 4.352, 19.599], [0.463, 5.794, 22.218], [7.468, 4.418, 23.698], [9.208, 9.635, 21.743], [9.07, 4.007, 19.478], [7.378, 6.73, 18.133], [0.464, 7.224, 23.745], [3.87, 3.376, 10.122], [9.51, 10.37, 17.745], [7.847, 0.024, 12.999], [7.037, 3.268, 14.818], [4.416, 0.834, 16.129], [0.037, 4.171, 15.007], [5.352, 0.078, 12.002], [0.206, 10.404, 15.324], [6.592, 2.475, 16.527], [3.731, 8.782, 18.796], [9.703, 8.527, 12.28], [3.315, 3.987, 16.178], [2.983, 8.613, 14.24], [4.027, 7.089, 17.152]]}, "structure_after_r2SCAN": {"cell_angstrom": [10.5, 10.5, 29.0], "elements": "O O Si O Si O O O O O Si Si O O O O O O O Si O O Si O O O O O Si O O O O Si O Si O Si O O Si O O O Si O O O Si O Si Si Si Si Si O O O O O O O O O Si Si Si Si O Si O Si O O O Hf O O O O O O O Hf Hf O O O O O Hf Hf O O O O O O Hf Hf O O Hf O Hf O O Hf Hf O Hf Hf O O Hf O Hf O O Hf O O O O O O Hf O Hf O O Hf O O O Hf O Hf Hf O O Hf Hf O Tl O O Sc Tl Sc O O O O Tl Tl Tl Tl", "tags": "11101100100001111100010011001010101110101001101101000000001100000111111121221212111222211121221111211111122112211222122221212222112211121122211211111111111111", "positions_angstrom": [[1.314, 3.498, 11.687], [10.149, 4.694, 9.464], [2.342, 0.276, 9.45], [2.556, 7.418, 8.705], [0.609, 2.108, 11.183], [6.318, 2.172, 13.326], [2.048, 0.667, 7.878], [3.734, 3.728, 5.945], [1.405, 9.55, 9.888], [0.396, 8.59, 7.661], [4.088, 7.032, 8.355], [5.14, 9.681, 6.826], [4.251, 5.845, 7.268], [0.148, 1.287, 12.468], [0.906, 8.09, 16.336], [0.308, 5.839, 11.802], [0.136, 7.359, 9.83], [1.499, 4.878, 13.926], [7.866, 5.01, 7.556], [4.957, 4.532, 6.629], [5.914, 10.472, 8.028], [8.283, 10.467, 9.254], [1.022, 4.642, 8.519], [4.654, 8.32, 7.565], [7.339, 1.659, 10.923], [6.196, 8.948, 10.105], [7.579, 8.41, 7.856], [7.849, 2.363, 8.295], [7.934, 5.982, 13.89], [9.134, 9.117, 5.784], [9.397, 5.827, 14.568], [1.551, 3.405, 7.607], [7.006, 4.286, 9.964], [1.189, 8.236, 9.009], [7.919, 4.87, 12.591], [9.978, 6.022, 10.395], [4.236, 8.184, 11.618], [7.139, 3.821, 8.375], [3.092, 5.749, 11.949], [9.204, 5.132, 5.413], [1.598, 4.979, 12.323], [6.347, 9.361, 5.751], [3.873, 10.435, 6.153], [2.227, 4.932, 9.495], [4.902, 9.526, 10.896], [7.524, 7.031, 5.67], [5.802, 5.918, 11.772], [1.901, 1.514, 10.365], [2.306, 0.413, 6.295], [3.845, 10.291, 9.905], [7.704, 5.474, 6.007], [7.001, 9.549, 8.851], [0.225, 5.644, 5.8], [2.143, 3.384, 6.065], [7.676, 8.526, 6.231], [5.615, 3.677, 7.846], [6.231, 4.824, 5.601], [2.024, 1.841, 5.561], [4.709, 6.497, 9.714], [9.852, 2.039, 10.112], [0.423, 7.21, 5.344], [0.58, 5.734, 7.394], [1.295, 9.807, 5.629], [1.266, 4.502, 5.236], [0.193, 8.676, 6.069], [4.381, 6.554, 11.304], [7.24, 5.346, 11.189], [8.368, 1.538, 9.664], [8.398, 6.351, 10.61], [6.77, 1.023, 12.32], [9.15, 2.892, 14.58], [0.76, 9.691, 16.412], [9.647, 6.792, 21.466], [2.068, -0.101, 17.194], [7.898, 9.545, 23.24], [6.15, 8.256, 22.86], [4.354, 0.271, 19.712], [2.652, 4.272, 21.277], [9.417, 7.638, 18.488], [4.401, 1.862, 23.299], [0.824, 5.561, 19.642], [1.175, 2.849, 16.018], [8.253, 0.292, 15.551], [9.654, 3.014, 22.864], [0.899, 0.428, 21.766], [6.155, 4.264, 21.28], [0.903, 1.862, 23.293], [6.24, 0.05, 17.504], [0.914, 0.329, 19.615], [7.623, 2.802, 19.031], [9.648, 8.257, 22.859], [9.835, 9.424, 19.232], [4.395, 9.546, 23.234], [7.899, 7.105, 23.287], [2.988, 2.7, 18.078], [1.239, 8.29, 19.12], [6.344, 5.279, 17.496], [4.397, 5.055, 19.59], [7.899, 5.673, 21.76], [9.566, 1.006, 14.132], [8.04, -0.025, 19.43], [2.262, 5.506, 17.456], [5.934, 9.467, 19.102], [0.837, 3.095, 19.317], [2.733, 9.662, 19.136], [4.396, 7.107, 23.286], [4.399, 4.302, 23.232], [2.55, 4.331, 19.107], [1.145, 1.844, 17.754], [0.895, 9.548, 23.231], [4.398, 5.675, 21.76], [7.299, 9.114, 14.688], [9.72, 5.209, 17.391], [7.903, 1.86, 23.301], [4.4, 0.428, 21.772], [0.901, 4.303, 23.228], [0.716, 6.721, 17.951], [6.153, 9.515, 21.282], [2.65, 6.795, 21.462], [6.154, 3.01, 22.867], [2.652, 1.542, 21.478], [9.638, 2.37, 17.653], [6.149, 6.789, 21.47], [7.736, 7.891, 16.126], [2.647, 9.518, 21.276], [9.652, 4.267, 21.277], [2.652, 3.014, 22.862], [6.152, 1.539, 21.485], [7.862, 1.261, 17.467], [5.445, 9.359, 14.765], [9.65, 1.543, 21.48], [7.901, 0.426, 21.773], [7.945, 5.352, 19.588], [6.81, 5.312, 14.819], [7.743, 7.535, 13.424], [2.648, 8.259, 22.856], [6.752, 7.748, 18.779], [6.27, 4.281, 19.144], [0.898, 5.677, 21.755], [7.904, 4.301, 23.235], [9.643, 9.518, 21.28], [9.498, 3.9, 19.057], [7.843, 6.648, 17.621], [0.9, 7.107, 23.282], [3.894, 3.395, 10.153], [10.069, 10.265, 17.396], [7.957, 0.099, 13.023], [7.101, 3.355, 14.713], [4.633, 0.942, 15.942], [-0.0, 4.276, 15.276], [5.456, 0.076, 11.983], [0.529, 10.402, 14.979], [6.757, 2.516, 16.425], [4.178, 8.519, 18.484], [10.47, 7.837, 13.471], [3.373, 3.904, 15.518], [3.268, 8.76, 14.146], [4.546, 6.894, 16.65]]}, "run_times": ["melt and quench of 2 cells with the learned potential PET-MAD, 64 runs (158 atoms): 2,250 to 5,019 s each on 4 vCPUs (AMD EPYC, Intel Xeon).", "r²SCAN relaxation, 125 runs (158 atoms): 89 to 966 s each on 16 vCPUs (AMD EPYC, Intel Xeon).", "HSE06 single point, 4 runs (158 atoms): 521 to 695 s each on 16 vCPUs (AMD EPYC, Intel Xeon)."]}